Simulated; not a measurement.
{"formula": "Cs2HgSn3Se8", "space_group": "P2_12_12_1", "property": "the band gap in the modified Becke–Johnson potential, a semilocal stand-in for a hybrid", "method": {"name": "the mBJ potential, starting from the crystal as relaxed in r²SCAN+rVV10", "program": "VASP 6.6.1", "run_in": "mBJ", "in_general": "Tran and Blaha's potential (2009) is made for gaps. It is self-consistent on the ground state's structure and magnetic order, without spin–orbit coupling. In our tests against measured gaps, it erred by 0.2 eV without bias for 29 common s–p semiconductors, where r²SCAN was 0.55 too low. mBJ averaged 0.7 too low for wide-gap insulators, 0.4 for empty d shells and 1.3 for copper(I). Open d shells can be far off. VASP gives the potential and its levels, and our own scripts find the band edges.", "caveats": ["The authors of mBJ fitted its two parameters to the measured band gaps of 23 solids, and this crystal may have been among them."]}, "structure": {"cell": {"a": 7.962, "b": 12.639, "c": 18.569}, "sites": [["Cs", "4a", 0.2394, 0.1851, 0.1577], ["Cs", "4a", 0.2493, 0.119, 0.5487], ["Hg", "4a", 0.016, 0.9972, 0.3464], ["Sn", "4a", 0.0091, 0.4787, 0.6537], ["Sn", "4a", 0.2329, 0.4245, 0.9843], ["Sn", "4a", 0.2396, 0.4425, 0.3237], ["Se", "4a", 0.0068, 0.117, 0.9494], ["Se", "4a", 0.0144, 0.1077, 0.7379], ["Se", "4a", 0.0263, 0.8744, 0.2286], ["Se", "4a", 0.0357, 0.8666, 0.4594], ["Se", "4a", 0.2359, 0.6347, 0.1593], ["Se", "4a", 0.2347, 0.6236, 0.955], ["Se", "4a", 0.2393, 0.8584, 0.8509], ["Se", "4a", 0.2428, 0.6419, 0.354]], "relaxed_in": "r²SCAN+rVV10", "starting_structure": "a measured one from the Crystallography Open Database"}, "values": {"band_gap_in_mBJ_in_eV": 1.74, "excess_of_the_least_direct_gap_over_the_band_gap_in_mBJ_in_eV": 0}, "notes_on_the_results": {"notes": ["Band gap in mBJ, by VASP, on the structure that r²SCAN+rVV10 gave: 1.74 eV, direct, at Γ.", "The potential's strength c, which follows from the cell's mean of |∇ρ|/ρ, is 1.27. Becke and Johnson's own potential has c = 1.", "Band gap in r²SCAN+rVV10 itself, by our DFT code in the ground state: 1.40 eV, direct, at Γ."]}, "run_times": {"this_calculation": ["VASP, mBJ ground state and band-edge search (56 atoms, 6 k-points): 46 min on 60 vCPUs (Intel Xeon)."]}}